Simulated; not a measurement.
{"material": "P6₃/mmc Ti₂AlC(0001) on Im-3m Nb(111)", "family": "joints between two conductors", "design": {"substrate": "Nb", "film": "Ti2AlC", "fit": 1}, "method": "One abrupt interface between two stoichiometric slabs in vacuum, at 0 K, with the film strained to the substrate. Indices are on the axes of each space group's standard setting. Each crystal was relaxed beforehand in r²SCAN+rVV10 in VASP. The learned potential PET-MAD ranked its faces and endings, and with D3 chose the arrangement, and but for magnetic metals and some other magnets set the film's thinning and inner displacements and each slab's far face, which DFT holds as they are. r²SCAN+rVV10 in our DFT code (PAW, 480 eV, dipole correction) relaxed up to 6 Å on each side of the interface, and the same atoms of each slab alone, for up to three pairs of endings. The values are those of the pair with the highest work of separation less the cost of its two cuts, which is the potential's less what the bare slabs gain in DFT.", "check_against_measurements": {"summary": "The works were compared with published values for 30 pairs. The 6 pairs of solid elements, whose values rest on estimated surface energies, were 0.27 J/m² off (root mean square), but the 24 of a metal on a carbide, nitride or boride, mostly measured as liquid drops and then raised by 28% (the median by which the solid metals' calculated surface energies exceed their liquids' measured surface tensions), were 1.3 J/m² too high on average, and their differences hardly beat predicting none (1.15 against 1.26 J/m²). The work functions of 41 faces, nearly all of elements, were 0.31 eV off, and 0.11 eV too low on average. Works between other compounds, and the distance, are unchecked. About a fifth of the library was added after this comparison: most of its magnets, ordered alloys and semimetals, every crystal of over 24 atoms, and those with Pr, Nd or a noble gas.", "properties": {"work of separation": {"bar": "missed, with an error in a change of 1.18 J/m², against a bar of 0.45 and 1.44 for predicting no change", "least_change_taken_as_resolved": "1.45 J/m²"}, "contact potential": {"bar": "missed, with an error in a change of 0.41 eV, against a bar of 0.30 and 0.82 for predicting no change", "least_change_taken_as_resolved": "0.45 eV"}}}, "warnings": ["Nothing tests how far the two crystals would react in time, or whether this interface could be grown. Other faces, endings or oxygen contents can give very different values."], "substrate": {"formula": "Nb", "space_group": "Im-3m", "lattice_lengths_A": [3.294, 3.294, 3.294], "face": "(111)", "cells_in_the_ending": 1, "outer_planes_before_relaxing": "Nb, Nb at 1.0 Å, Nb at 1.9 Å, Nb at 2.9 Å", "bare_work_function_eV": 3.93}, "film": {"formula": "Ti2AlC", "space_group": "P6_3/mmc", "lattice_lengths_A": [3.052, 3.052, 13.682], "face": "(0001)", "cells_in_the_ending": 1, "outer_planes_before_relaxing": "Ti, C at 1.1 Å, Ti at 2.3 Å", "on_the_relaxed_bare_face": "each element's outermost atom lies at a depth of 0.0 Å for Ti, 1.1 Å for C and 4.6 Å for Al", "note": "The lattice lengths are the unstrained crystal's, and the bare levels the strained film's.", "bare_work_function_eV": 4.82}, "fit": "7 cells of Ti₂AlC(0001) on 3 of Nb(111), with [1-540] along [1-21], in 56.4 Å² and 95 atoms; the film is strained by −0.1% and −0.1% in the plane and +0.1% along its normal", "values": {"work_of_separation_J_per_m2": 3.82, "shortest_distance_across_A": 2.64, "contact_potential_eV": 0.89}, "standard_errors": {}, "definitions": {"work_of_separation_J_per_m2": "The energy to part the interface into two relaxed slabs, with the film still strained.", "shortest_distance_across_A": "The shortest distance between an atom of the substrate and one of the film.", "contact_potential_eV": "The film's work function less the substrate's, on the bare faces that join."}, "search": ["the learned potential PET-MAD, with D3's dispersion, relaxed 32 placings of 2 pairs of endings, and has a work of separation of 4.43 J/m² for this one", "Ti₂AlC ends, before relaxing and in one cell of its face, in Ti, C at 1.1 Å, Ti at 2.3 Å"], "other_endings": ["in the same DFT with Ti₂AlC ending in Al, Ti at 2.3 Å, which ranks 0.61 J/m² behind: contact potential +0.35 eV and work of separation 3.22 J/m², with a bare work function of 4.28 eV for Ti₂AlC and Al–Nb nearest across (its joined cell's furthest atom, of Nb, moved 0.63 Å)"], "bonding": "shortest distance across 2.64 Å (Ti–Nb, the film's atom first); contacts within 1.17 times their covalent radii and 0.7 Å of both atoms' shortest: Ti–Nb 33.7 per nm² at 2.64–3.63 Å", "structure": {"cell_A": [[0.0, 8.069, 0.0], [-6.988, -4.035, 0.0], [0.0, 0.0, 38.4]], "symbols": "Nb Nb Nb Nb Nb Nb Nb Nb Nb Nb Nb Nb Nb Nb Nb Nb Nb Nb Nb Nb Nb Nb Nb Nb Nb Nb Nb Nb Nb Nb Nb Nb Nb Nb Nb Nb Nb Nb Nb Al Ti C Ti Al Ti C Ti Al Ti C Ti Al Ti C Ti Al Ti C Ti Al Ti C Ti Al Ti C Ti Al Ti C Ti Al Ti C Ti Al Ti C Ti Al Ti C Ti Al Ti C Ti Al Ti C Ti Al Ti C Ti", "substrate_atoms": 39, "positions_from_the_learned_potential_A": [[-4.66, 0.0, 7.06], [-2.33, 1.35, 7.75], [-4.66, 2.69, 8.56], [-4.66, 0.0, 9.62], [-2.33, 1.35, 10.54], [-4.66, 2.69, 11.5], [-4.66, -0.0, 12.44], [-2.33, 1.35, 13.42], [-4.65, 2.68, 14.38], [-4.65, 0.05, 15.25], [-2.33, 1.35, 16.53], [-4.67, 2.45, 17.33], [-4.68, -0.52, 17.79], [-0.0, 0.0, 7.06], [-4.66, -2.69, 7.75], [-6.99, -1.34, 8.56], [-0.0, 0.0, 9.62], [-4.66, -2.69, 10.54], [-0.0, 2.69, 11.5], [0.0, 0.0, 12.44], [-4.66, 5.38, 13.36], [-0.01, 2.69, 14.38], [-0.04, -0.01, 15.25], [-4.65, -2.68, 16.11], [-0.2, 2.84, 17.33], [-6.51, 4.27, 17.79], [-2.33, 4.04, 7.06], [-6.99, 1.35, 7.75], [-2.33, 6.72, 8.56], [-2.33, 4.04, 9.62], [-0.0, 5.38, 10.54], [-2.33, -1.34, 11.5], [-2.33, 4.03, 12.44], [-6.99, 1.35, 13.38], [-2.32, -1.33, 14.38], [-2.29, 4.01, 15.25], [-6.98, 1.35, 16.33], [-2.1, 6.84, 17.33], [-2.77, 4.33, 17.79], [-2.32, 1.34, 31.34], [-3.99, 0.76, 29.11], [-3.65, 2.49, 27.95], [-2.32, 1.34, 26.8], [-3.99, 0.76, 24.55], [-2.32, 1.34, 22.31], [-3.64, 2.5, 21.18], [-3.97, 0.79, 20.0], [-4.31, -0.96, 31.34], [-5.98, -1.54, 29.11], [-5.65, 0.19, 27.95], [-4.32, -0.96, 26.8], [-5.99, -1.54, 24.55], [-4.34, -0.95, 22.31], [-5.66, 0.2, 21.1], [-5.99, -1.58, 20.04], [-1.32, 6.53, 31.34], [-2.99, 5.95, 29.11], [-2.66, -0.39, 27.95], [-1.32, 6.53, 26.8], [-2.99, 5.95, 24.55], [-1.31, 6.51, 22.27], [-2.66, -0.38, 21.18], [-3.01, 5.98, 20.04], [-6.31, -3.27, 31.34], [-0.99, 0.19, 29.11], [-0.66, 1.92, 27.95], [-6.32, -3.27, 26.8], [-0.99, 0.19, 24.55], [-6.32, -3.29, 22.31], [-0.66, 1.91, 21.18], [-1.02, 0.19, 20.0], [-3.32, 4.22, 31.34], [-4.98, 3.65, 29.11], [-4.65, 5.38, 27.95], [-3.32, 4.22, 26.8], [-4.99, 3.65, 24.55], [-3.3, 4.23, 22.31], [-4.65, 5.38, 21.2], [-4.95, 3.66, 20.04], [-0.32, 3.65, 31.34], [-1.99, 3.07, 29.11], [-1.66, 4.8, 27.95], [-0.33, 3.65, 26.8], [-1.99, 3.07, 24.55], [-0.32, 3.67, 22.27], [-1.64, 4.8, 21.1], [-1.97, 3.04, 20.0], [-5.31, 1.92, 31.34], [-6.98, 1.34, 29.11], [-6.65, 3.07, 27.95], [-5.32, 1.92, 26.8], [-6.98, 1.34, 24.55], [-5.34, 1.91, 22.27], [-6.66, 3.06, 21.1], [-6.98, 1.34, 19.82]], "relaxed_positions_A": [[-4.66, 0.0, 7.06], [-2.33, 1.35, 7.75], [-4.66, 2.69, 8.56], [-4.66, 0.0, 9.62], [-2.33, 1.35, 10.54], [-4.66, 2.69, 11.5], [-4.66, 0.0, 12.44], [-2.31, 1.34, 13.42], [-4.63, 2.67, 14.35], [-4.64, 0.02, 15.23], [-2.3, 1.35, 16.55], [-4.66, 2.47, 17.28], [-4.7, -0.4, 17.77], [-0.0, 0.0, 7.06], [-4.66, -2.69, 7.75], [-6.99, -1.34, 8.56], [-0.0, 0.0, 9.62], [-4.66, -2.69, 10.54], [-0.0, 2.69, 11.5], [0.0, 0.0, 12.44], [-4.66, 5.37, 13.36], [-0.01, 2.69, 14.35], [0.0, -0.03, 15.24], [-4.64, -2.7, 16.23], [-0.15, 2.8, 17.3], [-6.6, 4.17, 17.78], [-2.33, 4.04, 7.06], [-6.99, 1.35, 7.75], [-2.33, 6.72, 8.56], [-2.33, 4.04, 9.62], [-0.0, 5.38, 10.54], [-2.33, -1.34, 11.5], [-2.33, 4.03, 12.44], [-6.98, 1.34, 13.37], [-2.32, -1.34, 14.37], [-2.31, 4.01, 15.22], [-6.98, 1.32, 16.33], [-2.13, 6.8, 17.3], [-2.63, 4.26, 17.77], [-2.31, 1.34, 31.38], [-3.98, 0.77, 29.15], [-3.65, 2.5, 27.99], [-2.32, 1.34, 26.84], [-3.98, 0.77, 24.59], [-2.31, 1.34, 22.33], [-3.64, 2.5, 21.2], [-3.95, 0.78, 20.01], [-4.31, -0.96, 31.38], [-5.98, -1.54, 29.15], [-5.64, 0.19, 27.99], [-4.31, -0.96, 26.84], [-5.98, -1.54, 24.59], [-4.32, -0.95, 22.33], [-5.64, 0.19, 21.13], [-5.98, -1.57, 20.04], [-1.31, 6.53, 31.38], [-2.98, 5.95, 29.15], [-2.65, -0.39, 27.99], [-1.32, 6.53, 26.84], [-2.98, 5.95, 24.59], [-1.29, 6.51, 22.29], [-2.65, -0.39, 21.2], [-2.99, 5.98, 20.04], [-6.31, -3.27, 31.38], [-0.99, 0.19, 29.15], [-0.65, 1.92, 27.99], [-6.31, -3.27, 26.84], [-0.99, 0.19, 24.59], [-6.31, -3.29, 22.33], [-0.64, 1.91, 21.2], [-1.0, 0.2, 20.02], [-3.31, 4.23, 31.38], [-4.98, 3.65, 29.15], [-4.65, 5.38, 27.99], [-3.32, 4.23, 26.84], [-4.98, 3.65, 24.59], [-3.29, 4.23, 22.33], [-4.64, 5.37, 21.19], [-4.93, 3.65, 20.04], [-0.32, 3.65, 31.38], [-1.98, 3.07, 29.15], [-1.65, 4.8, 27.99], [-0.32, 3.65, 26.84], [-1.99, 3.07, 24.59], [-0.31, 3.67, 22.29], [-1.63, 4.8, 21.13], [-1.96, 3.04, 20.02], [-5.31, 1.92, 31.38], [-6.98, 1.34, 29.15], [-6.64, 3.07, 27.99], [-5.31, 1.92, 26.84], [-6.98, 1.34, 24.59], [-5.32, 1.91, 22.29], [-6.64, 3.06, 21.13], [-6.97, 1.34, 19.84]], "largest_force_eV_per_A": 0.044}, "run_times": ["structure search with the learned potential PET-MAD and D3 (95 atoms): 117 s on 16 vCPUs (AMD EPYC).", "r²SCAN+rVV10 relaxation of a slab in our DFT code, 5 runs (39 to 95 atoms): 34 to 127 s each on 16 vCPUs (AMD EPYC, Intel Xeon).", "r²SCAN+rVV10 single point of a slab in our DFT code, 5 runs (39 to 95 atoms): 44 to 314 s each on 16 vCPUs (AMD EPYC, Intel Xeon)."]}